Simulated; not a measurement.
{"formula": "YRh2Ga2", "space_group": "I4/mmm", "property": "electric field gradients and quadrupole couplings", "method": {"name": "r²SCAN", "program": "dft", "known_error": "In our tests on 74 crystals, 83 quadrupole couplings of various elements lay typically 10% from the measured ones, and within 25% four times in five, though small ones can be far off."}, "notes": ["The gradients are for atoms at rest. Vzz is the tensor's principal value of largest size. A coupling is the size of eQVzz/h, for the isotope's tabulated quadrupole moment Q (Stone, IAEA, INDC(NDS)-0833, 2021)."], "caution": "Some of these results are doubtful; see the notes after them.", "values": {"sites": {"Y": {"Vzz_1e21_V_per_m2": -7.42, "asymmetry": 0.0}, "Rh": {"Vzz_1e21_V_per_m2": 3.27, "asymmetry": 0.0}, "Ga": {"Vzz_1e21_V_per_m2": 1.9, "asymmetry": 0.0, "Vzz_axis": "along c (towards a neighbouring Ga)", "isotope": "69Ga", "quadrupole_coupling_size_MHz": 7.85, "highest_NQR_line_MHz": 3.93}}}, "structure": {"cell": {"a": 4.218, "c": 9.909}, "sites": [["Y", "2a", 0, 0, 0], ["Rh", "4d", 0, 0.5, 0.25], ["Ga", "4e", 0, 0, 0.3736]], "relaxed_in": "r²SCAN", "starting_structure": "a calculated one from the Alexandria database"}, "ground_state": {"method": "r²SCAN", "program": "dft", "energy_above_hull_meV_per_atom": 4, "magnetic_order": "none"}, "notes_on_the_results": {"notes": ["By Löwdin's projections, Ga's p orbital along the axis of Vzz holds 0.80 electrons, and the two across it 0.81 each on average. These counts move charge from anions to cations, so they compare only between sites with like neighbours, and to about 0.03 electron. In our tests an imbalance of under 0.2 electron followed the gradient poorly.", "At Y and Rh, a coarser mesh of k-points may change the gradient by up to a quarter, or by 0.04 × 10²¹ V/m² where it is small.", "The remaining notes are on the crystal's structure and ground state.", "Learned potentials relaxed some other structures of this formula and put them higher, and DFT didn't calculate them, so one may still be lower."]}, "run_times": {"this_property": ["r²SCAN single point with electric field gradients, 2 runs (5 atoms): 14 s (2,025 k-points) and 35 s (4,500 k-points) on 4 vCPUs.", "r²SCAN single point (5 atoms, 972 k-points): 10 s on 4 vCPUs (AMD EPYC).", "Together these used 3.9 vCPU-minutes."]}}